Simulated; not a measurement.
{"formula": "RbK2GdV2O8", "space_group": "P-3m1", "property": "electric field gradients and quadrupole couplings", "method": {"name": "r²SCAN", "program": "dft", "known_error": "In our tests on 74 crystals, none a known magnet or with a U, 83 quadrupole couplings lay typically 10% from the measured ones, but small ones can be far off, and in four salts with nearly degenerate d orbitals Fe's Mössbauer splittings were mostly 1.6 to 3 times too large."}, "notes": ["The gradients are for atoms at rest. Vzz is the tensor's principal value of largest size. A coupling is the size of eQVzz/h, for the isotope's tabulated quadrupole moment Q (Stone, IAEA, INDC(NDS)-0833, 2021). A site's number counts its element's sites in the structure's order.", "Spin–orbit coupling is left out, which can move the gradients at and beside Gd. In our tests it moved some heavy elements' by next to nothing, and Bi's in Bi₂Se₃ by over half.", "The gradient at Gd is less sure than the known error says: in our tests on three metals, Gd's was 0.4 to 1.6 times the measured one.", "The gradients are those of the magnetic state, whose order, uneven filling of the orbitals or slight distortion can give a site a gradient or an asymmetry that the structure's symmetry forbids. Where it makes a site's atoms differ, the largest is given. An NQR line leaves out the hyperfine field of that order, which would split it.", "The remaining notes are on the crystal's structure and ground state.", "In a wide-gap oxide of Ti, V, Nb, Ta, Mo or W, the gap in r²SCAN is typically 0 to 15% below the measured edge of absorption, by our tests.", "r²SCAN can choose the wrong magnetic order, or give one to a crystal that really has none."], "caution": "The crystal's structure or ground state is in some doubt; see the notes after the results.", "values": {"sites": {"Rb": {"Vzz_1e21_V_per_m2": -3.18, "asymmetry": 0.0, "isotope": "87Rb", "quadrupole_coupling_size_MHz": 10.3, "highest_NQR_line_MHz": 5.13}, "K": {"Vzz_1e21_V_per_m2": -0.69, "asymmetry": 0.0, "isotope": "39K", "quadrupole_coupling_size_MHz": 1.01, "highest_NQR_line_MHz": 0.506}, "Gd": {"Vzz_1e21_V_per_m2": -4.74, "asymmetry": 0.0, "isotope": "155Gd", "quadrupole_coupling_size_MHz": 146, "highest_NQR_line_MHz": 72.8}, "V": {"Vzz_1e21_V_per_m2": -2.69, "asymmetry": 0.0, "Vzz_axis": "along c (towards a neighbouring O)", "isotope": "51V", "quadrupole_coupling_size_MHz": 3.39, "highest_NQR_line_MHz": 0.726}, "O1": {"Vzz_1e21_V_per_m2": 0.32, "asymmetry": 0.0, "isotope": "17O", "quadrupole_coupling_size_MHz": 0.2, "highest_NQR_line_MHz": 0.06}, "O2": {"Vzz_1e21_V_per_m2": -1.92, "asymmetry": 0.78, "isotope": "17O", "quadrupole_coupling_size_MHz": 1.19, "highest_NQR_line_MHz": 0.327}}}, "structure": {"cell": {"a": 5.979, "c": 7.655}, "sites": [["Rb", "1a", 0, 0, 0], ["K", "2d", "1/3", "2/3", 0.3111], ["Gd", "1b", 0, 0, 0.5], ["V", "2d", "1/3", "2/3", 0.7579], ["O", "2d", "1/3", "2/3", 0.9732], ["O", "6i", 0.1767, 0.8233, 0.6778]], "relaxed_in": "r²SCAN", "starting_structure": "a measured one from the Crystallography Open Database"}, "ground_state": {"method": "r²SCAN", "program": "dft", "energy_above_hull_meV_per_atom": 2, "magnetic_order": "ferromagnetic", "kind_of_order_is_decided_in_this_method": false}, "notes_on_the_results": {"notes": ["By Löwdin's projections, V's d orbitals hold 3.32 electrons, and dxy + dx²−y² − (dxz + dyz)/2 − dz² is −0.15, with z along the axis of Vzz. These counts move charge from anions to cations, so they compare only between sites with like neighbours, and to about 0.03 electron. A positive imbalance makes Vzz more positive, but uneven p orbitals, which aren't counted, often outweigh it.", "The remaining notes are on the crystal's structure and ground state.", "The magnetic order is undecided, since the lowest states are too close to rank with confidence.", "The gap depends on the order: in r²SCAN and on the same k-points, another state, with opposed spins and no net moment, has a gap that is 0.05 eV wider."]}, "run_times": {"this_property": ["r²SCAN single point with electric field gradients (14 atoms, 288 k-points, spin-polarised): 80 s on 16 vCPUs (Intel Xeon).", "r²SCAN single point (14 atoms, 288 k-points, spin-polarised): 33 s on 16 vCPUs (AMD EPYC).", "Together these used 30 vCPU-minutes."]}}